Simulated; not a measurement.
{"formula": "ZrPtSi", "space_group": "Pnma", "property": "phonon spectrum", "method": {"name": "harmonic phonons by finite displacements in r²SCAN", "program": "The DFT code for the forces and phonopy 4.13 for the interpolation, with our own scripts for the force constants and sums", "known_error": "In our tests on crystals that r²SCAN makes metals without moments, the entropy at 298 K was typically 2% from the measured one and at worst 13% too low (13 crystals), the highest optical frequency at Γ, without any longitudinal shift, typically 4% and at worst 14% (14), and the zone's boundary wasn't tested."}, "notes": ["The force constants are from frozen waves at 10 distinct wavevectors, on a superlattice that is at least 13 Å across.", "The electrons are smeared by 0.15 eV, which weakens any anomaly that comes from the Fermi surface.", "The sums over the modes are given whether or not the crystal survives to each temperature, and leave out anharmonicity, thermal expansion and the electrons' part.", "The k-points can move a metal's low modes far: in our tests a denser mesh raised one by half in one metal, and made a large imaginary one real in another.", "An instability that the Fermi surface causes between the calculated wavevectors could be missed, as could a weak one to a uniform strain.", "The Debye temperature is that of a Debye spectrum with the same mean frequency, and can lie far from the usual one, which rests on the sound waves.", "The dispersion's lines are in the reciprocal axes of the conventional cell, and run from Γ up to the wave that doubles the primitive cell. A point with * is interpolated, which is least sure for the lowest branches, and can make a real mode imaginary.", "Wavevectors q are in the reciprocal axes of the conventional cell.", "The values leave out spin–orbit coupling."], "caution": "Some of these results are doubtful; see the notes after them.", "values": {"has_imaginary_modes": false, "highest_frequency_cm-1": 388, "optical_frequencies_at_gamma_cm-1": [76, 90, 91, 106, 108, 111, 112, 121, 122, 146, 147, 159, 160, 166, 169, 176, 179, 182, 183, 203, 212, 325, 332, 337, 345, 346, 346, 350, 352, 353, 356, 369, 381], "frequencies_at_zone_boundary_cm-1": {"q = (0, 0, 1/2)": [62, 62, 64, 64, 101, 101, 104, 104, 109, 109, 121, 121, 142, 142, 158, 158, 168, 168, 170, 170, 187, 187, 211, 211, 331, 331, 340, 340, 344, 344, 347, 347, 366, 366, 367, 367], "q = (1/2, 0, 0)": [70, 70, 72, 72, 95, 95, 98, 98, 107, 107, 126, 126, 153, 153, 155, 155, 162, 162, 177, 177, 184, 184, 206, 206, 331, 331, 339, 339, 342, 342, 352, 352, 359, 359, 368, 368], "q = (1/2, 0, 1/2)": [76, 76, 80, 80, 92, 92, 99, 99, 112, 112, 126, 126, 154, 154, 155, 155, 162, 162, 181, 181, 193, 193, 197, 197, 332, 332, 344, 344, 348, 348, 355, 355, 358, 358, 358, 358], "q = (0, 1/2, 0)": [94, 94, 99, 99, 104, 104, 107, 107, 120, 120, 127, 127, 148, 148, 151, 151, 174, 174, 183, 183, 188, 188, 197, 197, 320, 320, 339, 339, 348, 348, 352, 352, 372, 372, 388, 388], "q = (0, 1/2, 1/2)": [95, 95, 101, 101, 103, 103, 106, 106, 124, 124, 131, 131, 144, 144, 161, 161, 164, 164, 174, 174, 195, 195, 198, 198, 322, 322, 338, 338, 346, 346, 351, 351, 376, 376, 387, 387], "q = (1/2, 1/2, 0)": [97, 97, 97, 97, 102, 102, 102, 102, 124, 124, 124, 124, 151, 151, 151, 151, 177, 177, 177, 177, 188, 188, 188, 188, 330, 330, 330, 330, 350, 350, 350, 350, 381, 381, 381, 381], "q = (1/2, 1/2, 1/2)": [97, 97, 97, 97, 100, 100, 100, 100, 125, 125, 125, 125, 157, 157, 157, 157, 177, 177, 177, 177, 185, 185, 185, 185, 328, 328, 328, 328, 349, 349, 349, 349, 384, 384, 384, 384]}, "dispersion_cm-1": {"(ζ, 0, 0)": {"ζ = 0": [0, 0, 0, 76, 90, 91, 106, 108, 111, 112, 121, 122, 146, 147, 159, 160, 166, 169, 176, 179, 182, 183, 203, 212, 325, 332, 337, 345, 346, 346, 350, 352, 353, 356, 369, 381], "ζ = 1/4*": [40, 41, 63, 77, 88, 92, 102, 106, 106, 112, 124, 124, 149, 152, 156, 159, 161, 166, 172, 182, 183, 192, 195, 212, 327, 333, 337, 342, 344, 347, 349, 353, 354, 355, 366, 378], "ζ = 1/2": [70, 70, 72, 72, 95, 95, 98, 98, 107, 107, 126, 126, 153, 153, 155, 155, 162, 162, 177, 177, 184, 184, 206, 206, 331, 331, 339, 339, 342, 342, 352, 352, 359, 359, 368, 368]}, "(0, ζ, 0)": {"ζ = 0": [0, 0, 0, 76, 90, 91, 106, 108, 111, 112, 121, 122, 146, 147, 159, 160, 166, 169, 176, 179, 182, 183, 203, 212, 325, 332, 337, 345, 346, 346, 350, 352, 353, 356, 369, 381], "ζ = 1/4*": [62, 65, 95, 97, 97, 98, 108, 108, 111, 114, 114, 124, 145, 151, 156, 160, 173, 173, 177, 183, 183, 189, 195, 196, 325, 336, 337, 343, 344, 345, 350, 360, 363, 371, 373, 377], "ζ = 1/2": [94, 94, 99, 99, 104, 104, 107, 107, 120, 120, 127, 127, 148, 148, 151, 151, 174, 174, 183, 183, 188, 188, 197, 197, 320, 320, 339, 339, 348, 348, 352, 352, 372, 372, 388, 388]}, "(0, 0, ζ)": {"ζ = 0": [0, 0, 0, 76, 90, 91, 106, 108, 111, 112, 121, 122, 146, 147, 159, 160, 166, 169, 176, 179, 182, 183, 203, 212, 325, 332, 337, 345, 346, 346, 350, 352, 353, 356, 369, 381], "ζ = 1/4*": [35, 35, 61, 75, 84, 96, 107, 107, 111, 111, 121, 122, 144, 145, 159, 162, 164, 168, 174, 175, 185, 186, 206, 213, 327, 335, 336, 344, 345, 346, 347, 350, 357, 361, 368, 377], "ζ = 1/2": [62, 62, 64, 64, 101, 101, 104, 104, 109, 109, 121, 121, 142, 142, 158, 158, 168, 168, 170, 170, 187, 187, 211, 211, 331, 331, 340, 340, 344, 344, 347, 347, 366, 366, 367, 367]}}, "density_of_states": {"bin_width_cm-1": 20, "percent_of_modes": [0, 0, 1, 3, 10, 12, 7, 11, 10, 10, 2, 0, 0, 0, 0, 0, 9, 14, 8, 2]}, "mean_frequency_cm-1": 209, "mean_frequency_by_element_cm-1": {"Zr": 180, "Pt": 112, "Si": 333}, "debye_temperature_of_the_mean_frequency_K": 400, "widest_gap_cm-1": 107, "branch_groups": [{"branches": 12, "range_cm-1": [0, 131], "kinetic_energy_percent": {"Pt": 89}}, {"branches": 12, "range_cm-1": [142, 213], "kinetic_energy_percent": {"Zr": 85}}, {"branches": 12, "range_cm-1": [320, 388], "kinetic_energy_percent": {"Si": 91}}], "zero_point_energy_meV_per_atom": 38.8, "vibrational_free_energy_meV_per_atom": {"50 K": 38, "100 K": 35, "200 K": 20, "298 K": -6, "600 K": -127, "1000 K": -346}, "vibrational_entropy_J_per_K_mol_atoms": {"50 K": 2.5, "100 K": 9.1, "200 K": 20.9, "298 K": 29.5, "600 K": 46.0, "1000 K": 58.6}, "isochoric_heat_capacity_J_per_K_mol_atoms": {"50 K": 5.9, "100 K": 13.4, "200 K": 20.3, "298 K": 22.6, "600 K": 24.3, "1000 K": 24.7}, "isochoric_specific_heat_at_298_K_J_per_g_K": 0.215, "mean_on_site_force_constant_N_per_m": {"Zr": 191, "Pt": 164, "Si": 190}, "rms_displacement_along_one_axis_at_298_K_Å": {"Zr": 0.059, "Pt": 0.062, "Si": 0.064}, "rms_displacement_along_one_axis_at_0_K_Å": {"Zr": 0.033, "Pt": 0.029, "Si": 0.045}, "rms_displacement_by_axis_at_298_K_Å": {"Zr": {"a": 0.057, "b": 0.063, "c": 0.057}, "Pt": {"a": 0.063, "b": 0.062, "c": 0.062}, "Si": {"a": 0.065, "b": 0.062, "c": 0.065}}}, "structure": {"cell": {"a": 6.629, "b": 3.912, "c": 7.567}, "sites": [["Zr", "4c", 0.024, 0.25, 0.1781], ["Pt", "4c", 0.1453, 0.25, 0.5647], ["Si", "4c", 0.2641, 0.25, 0.8785]], "relaxed_in": "r²SCAN", "starting_structure": "a measured one from the Crystallography Open Database"}, "ground_state": {"method": "r²SCAN", "program": "dft", "energy_above_hull_meV_per_atom": 0, "magnetic_order": "none"}, "notes_on_the_results": {"notes": ["The zone's boundary is listed only where a wave doubles the cell. The softest mode there has 79% of its kinetic energy on Pt and 15% on Zr, and moves the atoms mostly along b. Pt moves furthest.", "It's calculated as a metal, without LO–TO splitting, so if the real crystal has a gap, the top of each band of modes may be too low."]}, "run_times": {"this_property": ["r²SCAN single point, 69 runs: from 15 s (12 atoms, 512 k-points) to 3.0 min (48 atoms, 128 k-points) on 16 vCPUs, summing to 95 min.", "phonopy, phonon spectrum and thermal properties from given force constants (12 atoms): 1 s on 4 vCPUs (AMD EPYC).", "phonopy, phonon density of states from given force constants (12 atoms): 1 s on 4 vCPUs (AMD EPYC).", "phonopy, phonon dispersion from given force constants (12 atoms): 1 s on 4 vCPUs (AMD EPYC).", "Together these used 25 vCPU-hours."]}}